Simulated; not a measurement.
{"formula": "Sr2CaZn3Sn4", "space_group": "P-4m2", "property": "Bader charges", "method": {"name": "r²SCAN, with Bader's analysis of the density", "program": "our DFT code", "known_error": "In our tests on over 100 crystals, our DFT code's and VASP's mean charges of an element differed by 0.01 e in the median, and by about 0.3 e at most, in perchlorates, where our DFT code's match a calculation with all the electrons."}, "notes": ["Sites are numbered by element in the order of the structure's list, and are given only where an element's atoms differ by 0.05 e or more.", "A Bader charge is not an oxidation state: in a salt it's usually smaller, and in an alloy it also counts how the atoms share the space.", "Our own script averages the atoms' charges, and gives any maximum of the density on a bond between two like atoms of a non-metal or metalloid to those atoms.", "Electrons between the atoms, as in an electride, count as an atom's unless the density has a maximum there.", "The values leave out spin–orbit coupling."], "values": {"mean_charges_e": {"Sr": 1.41, "Ca": 1.3, "Zn": -0.17, "Sn": -0.9}, "charges_of_unlike_sites_e": {"Sn1": -0.45, "Sn2": -0.42, "Sn3": -1.36}, "mean_basin_volumes_Å3": {"Sr": 21.6, "Ca": 14.7, "Zn": 21.7, "Sn": 36.0}}, "structure": {"cell": {"a": 4.712, "c": 12.029}, "sites": [["Sr", "2g", 0, 0.5, 0.2649], ["Ca", "1a", 0, 0, 0], ["Zn", "1b", 0.5, 0.5, 0], ["Zn", "2g", 0, 0.5, 0.6298], ["Sn", "1c", 0.5, 0.5, 0.5], ["Sn", "1d", 0, 0, 0.5], ["Sn", "2g", 0, 0.5, 0.8472]], "relaxed_in": "r²SCAN", "starting_structure": "a calculated one from the Alexandria database"}, "ground_state": {"method": "r²SCAN", "program": "our DFT code", "energy_above_hull_meV_per_atom": 99, "magnetic_order": "none"}, "run_times": {"this_property": ["Our DFT code, r²SCAN single point with Bader charges (10 atoms, 324 k-points): 41 s on 4 vCPUs (AMD EPYC)."]}}